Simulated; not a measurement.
{"formula": "V2O3F", "space_group": "Amm2", "property": "magnetic ordering temperature, exchange couplings and magnons", "method": {"name": "r²SCAN linear response, with a classical Monte Carlo", "program": "The DFT code and UppASD 6.0.2", "known_error": "On insulators it came within a fifth of the measured ordering temperature for 10 of 16 in our first test, but within a quarter for only 3 of 11 in a second, where it gave 0.5 to 5 times the measured one."}, "notes": ["The spins are turned slightly, with all the electrons free to relax, and the energy is mapped on E = −Σ J e·e over pairs of unit vectors, so a positive J favours parallel spins.", "The response is on a k-mesh of 1,458 points, with 72 empty bands and a smearing of 0.1 eV.", "The response leaves out the U with which the crystal was relaxed.", "The Curie–Weiss temperature is much rougher than an ordering temperature, and can have the wrong sign where couplings compete.", "An element's sites are numbered as they come in the structure.", "The remaining notes are on the crystal's structure and ground state.", "In our tests on oxides, the gap in r²SCAN with a U missed measured ones by 0.5 eV on average, and was about as often too wide as too narrow.", "r²SCAN+U can choose the wrong magnetic order, or give one to a crystal that really has none."], "caution": "The crystal's structure or ground state is in some doubt; see the notes after the results.", "structure": {"cell": {"a": 2.985, "b": 6.293, "c": 6.684}, "sites": [["V", "2a", 0, 0, 0], ["V", "2b", 0.5, 0, 0.4554], ["O", "2a", 0, 0, 0.2629], ["O", "4e", 0.5, 0.1942, 0.9601], ["F", "2a", 0, 0, 0.6618]], "relaxed_in": "r²SCAN+U (U = 1 eV on V)", "starting_structure": "a calculated one from the Alexandria database"}, "values": {"curie_temperature_K": null}, "ground_state": {"method": "r²SCAN+U", "program": "dft", "energy_above_hull_meV_per_atom": 5, "magnetic_order": "ferromagnetic"}, "notes_on_the_results": {"notes": ["Since this calculation closes the gap, none of the figures below is given as a value.", "In this calculation it is a metal, although the ground state has a gap, so what follows are a metal's couplings and may be far from the insulator's. Its spins are V1 1.21 and V2 1.79 μB, with what they induce around them.", "The chief couplings in meV, each with the first atom's number of such neighbours: V1–V1 +36.6 (2 at 2.98 Å); V2–V2 −20.0 (2 at 2.98 Å); V1–V2 +26.9 (2 at 3.39 Å), +14.8 (4 at 3.50 Å), +0.8 (2 at 3.93 Å), +0.9 (4 at 5.48 Å). They are chosen by strength, number and nearness, and the strongest left out is V1–V1 +2.0 (2 at 6.29 Å).", "All of one atom's couplings add up to: V1 +195, V2 +82.7 meV. The model fades them out between 7 and 14 Å, and each sum is of the faded ones, though the chief couplings are given whole.", "In the model this order is stable against every small turn, so no spiral, canting or other order lies lower.", "In a classical Monte Carlo (UppASD) it orders at 396 K, against 587 K in mean field. The Curie–Weiss temperature is +424 K.", "Magnons, by UppASD's linear spin-wave theory without anisotropy: their band is 455 meV wide, and the stiffness D of ħω = Dq² is 351 meV Å², the geometric mean of three principal values that run from 250 to 510. That is an exchange stiffness A of 6.7 pJ/m. The higher magnons would be broadened by the electrons' spin flips.", "The remaining notes are on the crystal's structure and ground state.", "The crystal lies 5 meV per atom above another structure of this formula, one from the Materials Project in space group Imma."]}, "run_times": {"this_property": ["r²SCAN single point (6 atoms, 216 k-points, spin-polarised, light settings): 12 s on 4 vCPUs (Intel Xeon).", "r²SCAN single point with exchange couplings (6 atoms, 1,458 k-points, spin-polarised): 19 min on 16 vCPUs (AMD EPYC).", "UppASD, classical Heisenberg Monte Carlo temperature scan with the model's ground state and spin waves (2 spins and 376 couplings per cell, supercells of some thousands of spins): 34 s on 16 vCPUs (AMD EPYC).", "Together these used 5.2 vCPU-hours."]}}